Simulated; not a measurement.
{"formula": "C11H11F3N2O4S", "space_group": "P-1", "property": "refractive index and optical absorption", "method": {"name": "r²SCAN+rVV10 by independent particles, moved to HSE06's gap, without excitons, local fields, phonons or spin–orbit coupling", "program": "dft", "known_error": "In our tests on three crystals of molecules or rare-gas atoms the refractive index was 6 to 9% too high, partly because their relaxed cells are denser than the measured ones."}, "notes": ["Local fields, which are strong in a molecule or a molecular ion, would lower the index most along its bonds, and can halve the birefringence, though they hardly changed a carbonate's.", "The onsets rest on HSE06's gap, which is too narrow in such crystals, and leave out excitons, which lower a real edge and so take back much of that error, or reverse it. In our two tests, that gap lay 0.3 and 0.4 eV above the measured edge of absorption.", "Coordinates of k are in the reciprocal axes of the conventional cell.", "The remaining notes are on the crystal's structure and ground state.", "In a crystal of molecules, the gap in r²SCAN+rVV10 was typically 35 to 45% narrower than by G₀W₀ in our tests."], "caution": "The crystal's structure or ground state is in some doubt; see the notes after the results.", "values": {"refractive_index_at_long_wavelengths": 1.69, "electronic_permittivity": 2.87, "refractive_index_at_589_nm": 1.75, "refractive_index_at_589_nm_by_polarisation": {"at 31° from c": 1.48, "at 12° from b": 1.74, "at 37° from a": 1.99}, "birefringence_at_long_wavelengths": 0.418, "birefringence_at_589_nm": 0.509, "abbe_number": 16, "onset_of_direct_absorption_at_1_per_μm_eV": 3.85, "onset_above_band_gap_eV": 0.01, "onset_of_direct_absorption_at_10_per_μm_eV": 3.89, "direct_absorption_at_589_nm_per_μm": 0, "efficiency_of_an_ideal_solar_cell_0.5_μm_thick_by_direct_absorption_percent": 0.2}, "structure": {"cell": {"a": 5.932, "b": 10.158, "c": 11.248, "alpha": 75.42, "beta": 86.46, "gamma": 91.06}, "sites": [["C", "2i", -0.0022, 0.1555, 0.311], ["C", "2i", 0.0697, 0.9824, 0.6531], ["C", "2i", 0.0653, 0.9213, 0.3105], ["C", "2i", 0.1425, 0.8471, 0.994], ["C", "2i", 0.1959, 0.1971, 0.2396], ["C", "2i", 0.2644, 0.9642, 0.2389], ["C", "2i", 0.3085, 0.9367, 0.9255], ["C", "2i", 0.3523, 0.1495, 0.5561], ["C", "2i", 0.3547, 0.4755, 0.6642], ["C", "2i", 0.3334, 0.1017, 0.2024], ["C", "2i", 0.4587, 0.8582, 0.8738], ["H", "2i", -0.0043, 0.8611, 0.0501], ["H", "2i", 0.0164, 0.8143, 0.3367], ["H", "2i", 0.11, 0.7713, 0.661], ["H", "2i", 0.1043, 0.6323, 0.026], ["H", "2i", 0.2416, 0.2168, 0.496], ["H", "2i", 0.2417, 0.3049, 0.2124], ["H", "2i", 0.3232, 0.0449, 0.9149], ["H", "2i", 0.3686, 0.1831, 0.6401], ["H", "2i", 0.3674, 0.8888, 0.2109], ["H", "2i", 0.443, 0.64, 0.896], ["H", "2i", 0.517, 0.1489, 0.5086], ["O", "2i", 0.119, 0.4752, 0.8689], ["O", "2i", 0.2676, 0.012, 0.5853], ["O", "2i", 0.3372, 0.2739, 0.8606], ["O", "2i", 0.5297, 0.4882, 0.8655], ["N", "2i", 0.1885, 0.7223, 0.9834], ["N", "2i", 0.3778, 0.7286, 0.9106], ["S", "2i", 0.3312, 0.4207, 0.8337], ["F", "2i", 0.1753, 0.4325, 0.6163], ["F", "2i", 0.3713, 0.6115, 0.626], ["F", "2i", 0.4595, 0.5747, 0.379]], "relaxed_in": "r²SCAN+rVV10", "starting_structure": "a measured one from the Crystallography Open Database"}, "ground_state": {"method": "r²SCAN+rVV10", "program": "dft", "energy_above_hull_meV_per_atom": 292, "magnetic_order": "none"}, "notes_on_the_results": {"notes": ["Every transition is moved up by 0.73 eV, which makes the least direct gap 3.85 eV, as in HSE06. That is also its band gap, to within 0.02 eV.", "The transition across r²SCAN+rVV10's least direct gap, at the zone-boundary point k = (0, 0.5, 0), is forbidden or nearly so: its Kane energy 2|p|²/m is under 0.01 eV. The first transition at that point whose mean Kane energy is 1 eV or more lies 0.10 eV higher. But absorption is strong just above that gap, so the transition across the least direct gap doesn't describe the edge.", "Some polarisation reaches 1 per μm at 3.85 eV, and each has done so by 4.74 eV. But they don't all reach it at once until 5.50 eV.", "Up to 11 eV, the mean ε₂, smoothed by 0.1 eV, has 7 peaks, of which the lowest in energy and the most prominent are 3.5 at 4.0 eV, 1.3 at 5.3 eV, 1.9 at 5.9 eV and 1.2 at 6.8 eV.", "The remaining notes are on the crystal's structure and ground state.", "Its volume ends 10% smaller and its cell's a ends 6% shorter than in the measured structure from which it began. The calculation leaves out thermal and zero-point expansion."]}, "run_times": {"this_property": ["HSE06 single point with band energies (64 atoms, 12 k-points, bands at 5 k-points): 60 s on 32 vCPUs (Intel Xeon).", "r²SCAN+rVV10 single point with independent-particle optics (64 atoms, 30 k-points, 273 bands, k·p interpolation between the k-points): 1.9 min on 16 vCPUs (Intel Xeon).", "r²SCAN+rVV10 single point with independent-particle optics (64 atoms, 30 k-points, 1 k-point for the optics, 90 empty bands): 56 s on 16 vCPUs (Intel Xeon).", "Together these used 78 vCPU-minutes."]}}